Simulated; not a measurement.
{"formula": "KHgBrF2", "space_group": "P2_1/m", "property": "Bader charges", "method": {"name": "r²SCAN+rVV10, with Bader's analysis of the density", "program": "our DFT code", "known_error": "In our tests on over 100 crystals, our DFT code's and VASP's mean charges of an element differed by 0.01 e in the median, and by about 0.3 e at most, in perchlorates, where our DFT code's match a calculation with all the electrons."}, "notes": ["Sites are numbered by element in the order of the structure's list, and are given only where an element's atoms differ by 0.05 e or more.", "A Bader charge is not an oxidation state: in a salt it's usually smaller, and in an alloy it also counts how the atoms share the space.", "Our own script averages the atoms' charges, and gives any maximum of the density on a bond between two like atoms of a non-metal or metalloid to those atoms.", "The values leave out spin–orbit coupling.", "The remaining notes are on the crystal's structure and ground state.", "The gap of a halide in r²SCAN+rVV10 is typically 25 to 35% too narrow, by our tests."], "values": {"mean_charges_e": {"K": 0.87, "Hg": 1.08, "Br": -0.45, "F": -0.75}, "charges_of_unlike_sites_e": {"F1": -0.79, "F2": -0.71}, "mean_basin_volumes_Å3": {"K": 20.2, "Hg": 21.1, "Br": 37.5, "F": 14.9}}, "structure": {"cell": {"a": 6.326, "b": 4.493, "c": 8.05, "beta": 100.14}, "sites": [["K", "2e", 0.1984, 0.25, 0.4096], ["Hg", "2e", 0.189, 0.25, 0.9096], ["Br", "2e", 0.5356, 0.25, 0.7984], ["F", "2e", 0.9791, 0.25, 0.647], ["F", "2e", 0.986, 0.25, 0.0993]], "relaxed_in": "r²SCAN+rVV10", "starting_structure": "a calculated one from the Alexandria database"}, "ground_state": {"method": "r²SCAN+rVV10", "program": "our DFT code", "energy_above_hull_meV_per_atom": 32, "magnetic_order": "none"}, "notes_on_the_results": {"notes": ["The basins leave out 4% of the cell, where the density is under 0.001 electrons per bohr³."]}, "run_times": {"this_property": ["Our DFT code, r²SCAN+rVV10 single point with Bader charges (10 atoms, 180 k-points): 8 s on 16 vCPUs (Intel Xeon)."]}}